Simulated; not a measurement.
{"formula": "Mn3Fe5", "space_group": "Cmmm", "property": "optical response and colour of a metal", "method": {"name": "r²SCAN", "program": "dft", "known_error": "In our tests on 21 metals, its reflectance near 633 nm missed the measured one by 4 percentage points in the median, but by 19 to 28 in copper, TiN and AuAl₂, and in an earlier test by 38 in VN."}, "notes": ["The spectrum is that of independent particles, without local fields or spin–orbit coupling. The free electrons' damping isn't calculated, but taken as 0.1 eV. The transitions between bands are smeared by 0.1 eV, and their lifetimes, which would smooth peaks and dips, are left out.", "A reflectance is a flat surface's at normal incidence, and the colour is that of its mirror reflection in daylight. They and ε are means over polarisations. The film is free-standing and has that mean ε, and the sunlight is AM1.5G. The sphere is far smaller than the wavelength, and a value for a range is a mean over photon energy. The dip is the lowest clear local minimum from 390 to 750 nm, and its place is only rough.", "These are the figures of the magnetic order that is given, and can change much with that order. The plasma energy and colour can be far off if the moments are false.", "The lowest plasmon is taken as the first energy at which ε₁ rises through zero with an ε₂ under 2, or under 5 if that zero is sharp. The strongest peak of energy loss can lie far higher. Over 8 eV ε₁ often grazes zero, so the plasmon can be many eV wide, and another zero could have counted. Its energy hasn't been tested against measurement.", "The remaining notes are on the crystal's structure and ground state.", "r²SCAN puts the magnetic metals Cr, Fe and Co too low in energy beside many of their compounds, so one that has been made can seem unstable, most of all where that element is among its competing phases.", "r²SCAN can give a metal moments that are too large, or that the real one lacks, and can choose the wrong order.", "r²SCAN's large moments on Mn made several metals' volumes over 5% too large in our tests."], "caution": "The crystal's structure or ground state is in some doubt; see the notes after the results.", "structure": {"cell": {"a": 7.966, "b": 8.199, "c": 3.022}, "sites": [["Mn", "2a", 0, 0, 0], ["Mn", "4h", 0.2468, 0, 0.5], ["Fe", "2b", 0.5, 0, 0], ["Fe", "4e", 0.25, 0.25, 0], ["Fe", "4j", 0, 0.2588, 0.5]], "relaxed_in": "r²SCAN", "starting_structure": "a calculated one from the Alexandria database"}, "values": {"unscreened_plasma_energy_of_free_electrons_eV": 3.68, "least_unscreened_plasma_energy_over_polarisations_eV": 3.27, "polarisation_of_plasmon_and_onset": "along c", "lowest_plasmon_eV": 15.53, "interband_onset_eV": null, "reflectance_percent": {"450 nm": 53, "550 nm": 60, "633 nm": 59, "650 nm": 59}, "permittivity_at_633_nm": {"ε1": -1.9, "ε2": 26}, "dip_in_reflectance": {"wavelength_nm": 420, "reflectance_percent": 52}, "interband_ε2": {"0.5 eV": 77, "0.75 eV": 64, "1 eV": 44, "1.25 eV": 37, "1.5 eV": 29, "2 eV": 26, "3 eV": 16, "5 eV": 6.8}, "plasmonic_quality_−ε1/ε2_at_633_nm": 0.07, "colour_CIELAB": {"L*": 81, "a*": -1, "b*": 6, "C*": 6}, "sunlight_absorbed_by_an_opaque_piece_percent": 38, "daylight_through_a_10_nm_film_percent": 19, "width_of_hyperbolic_range_eV": 0.0, "absorption_of_a_small_sphere_in_water_um2_per_um3": {"400 to 700 nm": 14, "700 to 1350 nm": 4.3}, "mean_interband_ε2_from_800_to_2500_nm": 49}, "ground_state": {"method": "r²SCAN", "program": "dft", "energy_above_hull_meV_per_atom": 83, "magnetic_order": "ferrimagnetic"}, "notes_on_the_results": {"notes": ["The free electrons' plasma energy is 3.68 eV (3.5 along a, 3.3 along b and 4.2 along c). The plasmon is given for light polarised along c, where the crystal conducts best. That polarisation's ε₁ first rises through zero at 1.08 eV, but with an ε₂ of 42 that is too damped to count as a plasmon. The lowest zero that is sharp, or has little loss, is the plasmon at 15.53 eV.", "For light polarised along c, the ε₂ of the transitions between bands is already over 1 at 0.3 eV, the lowest energy that is looked at, so no onset is given. A clear window, in which it stays under 1 just above the plasmon, is looked for only where the plasmon lies under 5 eV.", "At 633 nm, by axis, ε is 1.5 + 26i along a, −2.2 + 24i along b and −5.1 + 29i along c. Depending on the polarisation, it reflects 57% along a, 58% along b and 63% along c, a contrast of 6 points.", "The absorption of a small sphere of it in water has no strong, clear peak between 0.5 and 5 eV, but rises to 78 μm² per μm³ by 5 eV. The sphere's plasmon needs ε₁ near −3.5 and a small ε₂.", "From 2.87 eV to 3.24 eV, ε₁ is negative for one polarisation and positive for another, and that is the widest of several such stretches. But to count as hyperbolic it has to be larger in size than ε₂ in both, and no such range is 0.05 eV wide. Within that stretch it comes nearest at 3.04 eV, where ε is −2.6 + 17i along a, 0.82 + 15i along b and −3.1 + 16i along c.", "The remaining notes are on the crystal's structure and ground state.", "The crystal's relaxation moved far from the starting structure."]}, "run_times": {"this_property": ["r²SCAN single point with independent-particle optics (8 atoms, 900 k-points, 73 empty bands, spin-polarised): 50 min on 16 vCPUs (AMD EPYC)."]}}